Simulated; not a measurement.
{"formula": "Zn3GeTe2F6", "space_group": "C2", "property": "effective masses", "method": {"name": "r²SCAN without spin–orbit coupling or phonons, as the bare bands' conductivity masses, averaged over each edge's carriers at 300 K", "program": "The DFT code and BoltzTraP2 26.3.1", "known_error": "In our tests against HSE06 with spin–orbit coupling, r²SCAN's mean masses were 8% off for the electrons of 12 semiconductors and 13% off for the holes of nine, which were mostly too light."}, "notes": ["A carrier's mass is the harmonic mean over directions.", "The distance to the next band is the least at one k-point, among the states within 0.1 eV of the edge.", "Spin–orbit coupling on its heavy atoms can change the masses markedly.", "Values are capped at 50 mₑ. A heavier mass is only rough, and the interpolation's noise can make it far too light.", "The remaining notes are on the crystal's structure and ground state.", "The gap of a halide in r²SCAN is typically 25 to 35% too narrow, by our tests.", "With spin–orbit coupling a gap in r²SCAN is usually too narrow, so it needn't be nearer the real one than the gap without."], "values": {"electron_mass_mₑ": 0.22, "electron_masses_by_direction_mₑ": {"at 4° from the normal to the ab plane": 0.15, "along b": 0.27, "at 4° from a": 0.33}, "electron_density_of_states_mass_mₑ": 0.23, "effective_density_of_conduction_states_at_300_K_per_cm3": 2.7e+18, "conduction_bottom_at": "Γ", "distance_to_the_next_conduction_band_eV": 0.95, "hole_mass_mₑ": 0.57, "hole_masses_by_direction_mₑ": {"along c": 0.23, "along b": 1.3, "normal to the bc plane": "over 50"}, "hole_density_of_states_mass_mₑ": 2.1, "effective_density_of_valence_states_at_300_K_per_cm3": 7.7e+19, "valence_top_at": "Γ", "distance_to_the_next_valence_band_eV": 0.14}, "structure": {"cell": {"a": 12.852, "b": 7.032, "c": 4.533, "beta": 94.61}, "sites": [["Zn", "2a", 0, 0, 0], ["Zn", "4c", 0.2107, 0.3165, 0.7408], ["Ge", "2b", 0, 0.6191, 0.5], ["Te", "4c", 0.1774, 0.1258, 0.2256], ["F", "4c", 0.0609, 0.8078, 0.7347], ["F", "4c", 0.0611, 0.4366, 0.7352], ["F", "4c", 0.1108, 0.6253, 0.2918]], "relaxed_in": "r²SCAN", "starting_structure": "a calculated one from the Alexandria database"}, "ground_state": {"method": "r²SCAN", "program": "dft", "energy_above_hull_meV_per_atom": 44, "magnetic_order": "none"}, "notes_on_the_results": {"notes": ["Holes, whose edge lies at Γ: 0.23 mₑ along c, 1.26 along b and 120 normal to the bc plane, with a harmonic mean of 0.57. Their density-of-states mass, with all bands and valleys, is 2.11 mₑ. At the edge's own wavevector, the next band lies 0.21 eV lower. Among the states within 0.1 eV of the edge, that vertical distance falls to about 0.14 eV."]}, "run_times": {"this_property": ["r²SCAN single point with band energies, 5 runs (12 atoms, 48 k-points): from 10 s (bands at 86 k-points) to 35 s (bands at 320 k-points) on 16 vCPUs (AMD EPYC), summing to 96 s.", "BoltzTraP2, band interpolation and Boltzmann transport (12 atoms, 3 bands, 482 irreducible k-points): 7 s on 4 vCPUs (AMD EPYC).", "Together these used 26 vCPU-minutes."]}}